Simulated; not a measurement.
{"formula": "YIn2GaI6", "space_group": "R3", "property": "orbital make-up of the electronic states", "method": {"name": "r²SCAN+rVV10, with Löwdin's projections of the states", "program": "our DFT code", "known_error": "In our tests on 61 crystals, our DFT code and VASP agreed within 0.05 eV on a centre and 1 point on a share nine times in ten, but another choice of orbitals often changes a share by 10 to 60% of itself, and typically moves a centre by 0.1 eV, or by 0.3 for an early metal's d and 0.7 for a metal's p."}, "notes": ["Our DFT code projects the states on free atoms' orbitals, made orthogonal by Löwdin's method, and our own script averages over energy, so counts and shares are approximate.", "A shell's centre is the mean energy of the middle 80% of its filled states, over all its element's atoms, and its marks are the means around their 10% and 90% points. Its count includes its share of the bonds, so a formally empty shell has one too.", "Energies are from the valence-band top, and states are counted down to −17 eV. A shell may have gaps between its marks, so its centre is a mean and needn't be a level. Weight in a distant band can pull a mark far out, and the centre too.", "The shares of the highest filled and the lowest empty state are means over any states that are degenerate with them. Those within 0.3 eV can differ, since a flatter band nearby can outweigh that state.", "The rest of the states lies in shells that aren't named, such as most elements' outer s, or in no orbital, as between the atoms. Most metals' empty p shells aren't projected on, so their neighbours' counts and shares take in part of that weight.", "The d shell of Y is wide enough to take in part of the neighbours' states, so its weight in the filled states can be too high.", "These states are calculated without spin–orbit coupling, which would split I 5p and In 5p.", "The remaining notes are on the crystal's structure and ground state.", "The gap of a halide in r²SCAN+rVV10 is typically 25 to 35% too narrow, by our tests."], "structure": {"cell": {"a": 8.429, "c": 20.549}, "sites": [["Y", "3a", 0, 0, 0], ["In", "3a", 0, 0, 0.211], ["In", "3a", 0, 0, 0.6974], ["Ga", "3a", 0, 0, 0.4931], ["I", "9b", 0.0299, 0.6303, 0.7561], ["I", "9b", 0.0699, 0.3409, 0.5871]], "relaxed_in": "r²SCAN+rVV10", "starting_structure": "a calculated one from the Alexandria database"}, "values": {"filled_shells": {"Y 4d": {"electrons_per_atom": 1.8, "centre_eV": null, "lower_mark_eV": null, "upper_mark_eV": -1.0}, "In 5s": {"electrons_per_atom": 2.0, "centre_eV": -2.78, "lower_mark_eV": -4.5, "upper_mark_eV": -0.4}, "In 5p": {"electrons_per_atom": 0.9, "centre_eV": null, "lower_mark_eV": null, "upper_mark_eV": -1.5}, "Ga 4s": {"electrons_per_atom": 1.9, "centre_eV": -3.59, "lower_mark_eV": -5.3, "upper_mark_eV": -0.4}, "Ga 4p": {"electrons_per_atom": 1.1, "centre_eV": null, "lower_mark_eV": null, "upper_mark_eV": -1.8}, "I 5p": {"electrons_per_atom": 5.3, "centre_eV": -2.17, "lower_mark_eV": -3.7, "upper_mark_eV": -0.9}}, "shares_within_0.3_eV_of_the_valence_band_top_percent": {"I 5p": 59, "In 5s": 21, "Ga 4s": 14, "Y 4d": 3, "In 5p": 1, "Ga 4p": 1, "the rest": 2}, "shares_within_0.3_eV_of_the_conduction_band_bottom_percent": {"Y 4d": 62, "In 5p": 14, "Ga 4p": 12, "I 5p": 6, "the rest": 7}, "shares_of_the_highest_filled_state_percent": {"I 5p": 59, "Ga 4s": 21, "In 5s": 15, "In 5p": 1, "Y 4d": 1, "Ga 4p": 1, "the rest": 2}, "shares_of_the_lowest_empty_state_percent": {"Y 4d": 63, "Ga 4p": 18, "In 5p": 11, "I 5p": 2, "the rest": 7}}, "ground_state": {"method": "r²SCAN+rVV10", "program": "our DFT code", "energy_above_hull_meV_per_atom": 81, "magnetic_order": "none"}, "notes_on_the_results": {"notes": ["Part of Y 4d lies far down, among the s bands, which pull its lower mark down to −10.4 eV, and can pull its centre too, which comes out at −3.08 eV, so neither is given as a value.", "Part of In 5p lies far down, among the s bands, which pull its lower mark down to −12.3 eV, and can pull its centre too, which comes out at −3.70 eV, so neither is given as a value.", "Part of Ga 4p lies far down, among the s bands, which pull its lower mark down to −12.3 eV, and can pull its centre too, which comes out at −4.35 eV, so neither is given as a value."]}, "run_times": {"this_property": ["Our DFT code, r²SCAN+rVV10 single point with density of states (10 atoms, 4×4×4 k-mesh, 8×8×8 k-mesh for the density of states): 63 s on 16 vCPUs (Intel Xeon)."]}}